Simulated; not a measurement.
{"material": "amorphous La₅₀Ti₅₀ oxide", "nominal_atomic_percent": {"La": 18.18, "O": 63.64, "Ti": 18.18}, "how_its_cells_were_made": "The learned potential PET-MAD-S 1.6 cooled 6 melts of about 99 atoms (starting temperature 3400 to 3900 K) at 75 to 86 K/ps, with its pressure corrected to DFT's, to 45% of their starting temperature, and then to 300 K in a few ps. VASP, in r²SCAN+rVV10 without spin, then relaxed each glass's atoms and volume at 0 K. Springs kept the hot anions from pairing. So fast a quench leaves more disorder than a real glass has, and the composition may really crystallise or unmix.", "cell": "Number 6 of 6. One cell's values scatter about the glass's.", "atoms_in_the_cell": {"La": 18, "O": 63, "Ti": 18}, "structure": {"method": "A learned potential's quench, last relaxed in r²SCAN+rVV10 by our DFT code.", "cubic_cell_side_angstrom": 11.182, "positions_angstrom": {"La": [[6.94, 1.96, 7.01], [9.43, 7.3, 3.86], [6.36, 2.52, 3.47], [9.89, 3.36, 8.85], [3.9, 10.94, 8.89], [2.08, 4.56, 10.83], [2.11, 8.76, 5.59], [2.15, 1.88, 2.89], [7.79, 10.15, 9.51], [3.45, 2.9, 6.89], [4.67, 7.66, 3.16], [10.4, 7.48, 7.45], [9.79, 7.27, 11.05], [7.33, 5.84, 8.67], [1.99, 9.81, 1.25], [4.97, 7.94, 10.6], [6.13, 8.5, 6.67], [10.07, 3.99, 2.19]], "O": [[8.23, 8.07, 8.38], [9.35, 6.06, 6.04], [4.9, 5.32, 3.77], [1.26, 1.16, 7.36], [4.3, 3.67, 0.13], [2.73, 5.16, 2.02], [9.93, 1.15, 6.14], [5.04, 6.59, 8.27], [0.81, 2.95, 9.8], [1.87, 9.76, 7.99], [8.45, 5.04, 3.85], [8.21, 9.61, 2.44], [5.76, 10.59, 10.81], [4.45, 9.32, 1.51], [7.02, 7.24, 2.82], [4.28, 7.38, 5.52], [3.44, 0.57, 1.1], [3.32, 5.13, 6.34], [8.97, 5.9, 1.46], [2.2, 7.94, 2.91], [8.1, 3.96, 7.43], [5.6, 3.81, 6.06], [0.2, 8.45, 9.74], [8.87, 11.04, 0.43], [8.15, 2.87, 5.08], [7.69, 10.84, 7.3], [8.29, 9.13, 5.25], [5.01, 1.39, 5.43], [10.02, 10.98, 3.82], [5.0, 1.94, 8.81], [0.3, 0.33, 1.43], [0.1, 3.66, 6.9], [9.67, 2.67, 0.11], [0.96, 2.88, 1.16], [5.71, 9.44, 4.5], [6.47, 4.34, 1.85], [6.76, 4.05, 10.07], [0.1, 5.75, 3.39], [6.33, 1.77, 0.8], [6.74, 6.16, 6.03], [1.84, 7.21, 7.57], [10.73, 8.9, 1.76], [5.57, 9.34, 8.7], [10.3, 10.05, 7.51], [7.27, 7.11, 10.98], [9.74, 5.69, 9.31], [2.93, 10.73, 3.94], [5.85, 0.17, 3.0], [2.85, 6.75, 9.85], [3.0, 9.26, 10.33], [4.11, 10.22, 6.44], [1.5, 0.31, 10.09], [5.06, 6.34, 1.17], [7.66, 1.52, 9.73], [7.73, 0.46, 4.86], [10.86, 2.55, 4.07], [4.2, 2.95, 2.76], [10.37, 0.88, 9.43], [0.63, 6.24, 0.72], [11.15, 8.23, 5.37], [2.04, 2.38, 5.16], [8.63, 1.9, 2.49], [3.13, 4.35, 8.74]], "Ti": [[8.2, 1.55, 0.3], [9.12, 10.57, 6.21], [0.49, 11.17, 8.47], [3.32, 5.99, 8.05], [5.09, 11.07, 1.24], [5.68, 2.74, 10.42], [1.86, 8.29, 9.19], [4.58, 4.5, 1.84], [8.11, 4.84, 5.59], [4.98, 5.5, 5.53], [4.5, 10.95, 4.82], [9.94, 10.49, 2.02], [7.07, 6.12, 1.46], [7.3, 10.18, 3.84], [1.4, 6.36, 2.36], [0.35, 1.6, 10.94], [0.37, 2.27, 5.95], [9.31, 1.56, 4.21]]}}, "density": {"method": "The volume that VASP's r²SCAN+rVV10 gave after the learned potential's quench.", "known_error": "It was 4% from the measured density (root mean square) in 45 oxide glasses and dense films.", "g_per_cm3": 5.19}, "thermal_conductivity": {"method": "Calculated by the harmonic theory of Allen and Feldman, in r²SCAN+rVV10 without spin, by our plane-wave PAW DFT code. That relaxed the cell's atoms again at its volume, to 0.003 eV/Å, and found its force constants by perturbation theory, at 500 eV and Γ. They were interpolated to 4×4×4 wavevectors, with the long-ranged forces of the Born charges. A mode's diffusivity sums its couplings to the others by the heat flux, and we gave that sum's delta function a Gaussian's standard deviation of 1 meV, which is four spacings of the lower half of the modes. The modes have Bose–Einstein statistics, and the structure is frozen at every temperature. Anharmonicity, the long free paths of sound waves, any electrons' heat and a film's interfaces are left out.", "known_error": "It usually reads low, and it failed its check on films. For about 55 bulk oxide glasses at room temperature, it gave a median 0.8 of the measured value, and 0.65 to 1.1 for eight in ten. About a quarter of those were measured as diffusivities, which we multiplied by our own heat capacities. For 19 oxide and nitride films the median was 0.8 too, but that range was 0.5 to 1.6, and it predicted the changes between one laboratory's films no better than assuming none. In–Zn and In–Ga–Zn oxides read 0.45 to 0.75, and no oxide of Hf or Zr could be checked. Other temperatures are nearly unchecked, and the cold values can be much lower still, as Si₃N₄'s was at 100 K.", "at_300_k_w_per_m_k": 0.796, "along_x_y_and_z_at_300_k_w_per_m_k": [0.78, 0.761, 0.848], "by_temperature_w_per_m_k": {"100 K": 0.411, "150 K": 0.559, "200 K": 0.666, "250 K": 0.742, "300 K": 0.796, "400 K": 0.863, "500 K": 0.9, "600 K": 0.922}}, "dielectric_response": {"method": "Perturbation theory in r²SCAN+rVV10 by our DFT code, on a shifted 2×2×2 mesh, with the ions' part from the harmonic modes at Γ. One soft mode can dominate that part in a cell.", "known_error": "These weren't themselves checked against measurements. In 356 oxide cells both constants were a median 2% above those of a method in VASP, whose static constant erred by about 25% against measured oxides. That one was 1.6 to 1.8 times too high for five of nine films with much La or Zr, and only 0.4 to 0.6 of the four highest measured constants, those of Nb₂O₅, SrTa₂O₆, LaLuO₃ and a bismuth borate.", "electronic_dielectric_constant": 4.5, "static_dielectric_constant": 23.3, "mean_born_charges_e": {"La": 4.31, "O": -2.5, "Ti": 4.45}}, "run_times": ["r²SCAN+rVV10 relaxation, perturbation theory with a field and Allen–Feldman sums in our DFT code (99 atoms): 606 s on 16 vCPUs (AMD EPYC)."]}